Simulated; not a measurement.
{"formula": "Sr8Au3In4N5", "space_group": "Immm", "property": "electric field gradients and quadrupole couplings", "method": {"name": "r²SCAN", "program": "dft", "known_error": "These runs use's own PAW data, which differ from the ground state's."}, "notes": ["The gradients are for atoms at rest. Vzz is the tensor's principal value of largest size. A coupling is the size of eQVzz/h, for the isotope's tabulated quadrupole moment Q (Stone, IAEA, INDC(NDS)-0833, 2021). A site's number counts its element's sites in the structure's order.", "Spin–orbit coupling is left out, which can move the gradients at and beside Au and In. In our tests it moved some heavy elements' by next to nothing, and Bi's in Bi₂Se₃ by over half."], "structure": {"cell": {"a": 3.939, "b": 12.773, "c": 18.866}, "sites": [["Sr", "8l", 0, 0.3443, 0.4021], ["Sr", "8l", 0, 0.3511, 0.2117], ["Au", "2a", 0, 0, 0], ["Au", "4i", 0, 0, 0.1905], ["In", "4g", 0, 0.3544, 0], ["In", "4i", 0, 0, 0.417], ["N", "2b", 0, 0.5, 0.5], ["N", "8l", 0, 0.1628, 0.1929]], "relaxed_in": "r²SCAN", "starting_structure": "a calculated one from the Open Quantum Materials Database"}, "values": {"sites": {"Sr1": {"Vzz_1e21_V_per_m2": 7.73, "asymmetry": 0.18, "isotope": "87Sr", "quadrupole_coupling_size_MHz": 57.0, "highest_NQR_line_MHz": 9.47}, "Sr2": {"Vzz_1e21_V_per_m2": 0.36, "asymmetry": 0.08, "isotope": "87Sr", "quadrupole_coupling_size_MHz": 2.65, "highest_NQR_line_MHz": 0.441}, "Au1": {"Vzz_1e21_V_per_m2": -55.6, "asymmetry": 0.0, "Vzz_axis": "along a (towards a neighbouring N)", "isotope": "197Au", "quadrupole_coupling_size_MHz": 735, "highest_NQR_line_MHz": 368}, "Au2": {"Vzz_1e21_V_per_m2": -70.3, "asymmetry": 0.16, "Vzz_axis": "along b (towards a neighbouring N)", "isotope": "197Au", "quadrupole_coupling_size_MHz": 929, "highest_NQR_line_MHz": 467}, "In1": {"Vzz_1e21_V_per_m2": -6.79, "asymmetry": 0.74, "isotope": "115In", "quadrupole_coupling_size_MHz": 127, "highest_NQR_line_MHz": 20.1}, "In2": {"Vzz_1e21_V_per_m2": 7.8, "asymmetry": 0.19, "isotope": "115In", "quadrupole_coupling_size_MHz": 146, "highest_NQR_line_MHz": 24.2}, "N1": {"Vzz_1e21_V_per_m2": 5.99, "asymmetry": 0.23, "isotope": "14N", "quadrupole_coupling_size_MHz": 2.96, "highest_NQR_line_MHz": 2.39}, "N2": {"Vzz_1e21_V_per_m2": 3.98, "asymmetry": 0.14, "isotope": "14N", "quadrupole_coupling_size_MHz": 1.97, "highest_NQR_line_MHz": 1.54}}}, "ground_state": {"method": "r²SCAN", "program": "dft", "energy_above_hull_meV_per_atom": 69, "magnetic_order": "none"}, "notes_on_the_results": {"notes": ["By Löwdin's projections in the DFT code, Au1's d orbitals hold 9.41 electrons, and dxy + dx²−y² − (dxz + dyz)/2 − dz² is +0.39, with z along the axis of Vzz; Au2's d orbitals hold 9.45 electrons, and dxy + dx²−y² − (dxz + dyz)/2 − dz² is +0.32, with z along the axis of Vzz. These counts move charge from anions to cations, so they compare only between sites with like neighbours, and to about 0.03 electron. A positive imbalance makes Vzz more positive, but uneven p orbitals, which aren't counted, often outweigh it.", "The gradient at Au1 and Au2 is less sure than the known error says. Those of linear gold(I) were 11 to 38% too small, and those of square-planar gold(III) up to 1.9 mm/s off, most of all where the measured one is near zero.", "At Sr1, Sr2, In1, In2, N1 and N2, a coarser mesh of k-points may change the gradient by up to a quarter, or by 0.04 × 10²¹ V/m² where it is small."]}, "run_times": {"this_property": ["r²SCAN single point with electric field gradients (20 atoms, 432 k-points): 2.7 min on 4 vCPUs (Intel Xeon).", "r²SCAN single point with electric field gradients on a coarser k-mesh as a check (20 atoms, 216 k-points): 1.9 min on 4 vCPUs (Intel Xeon).", "r²SCAN single point (20 atoms, 216 k-points): 15 s on 16 vCPUs (AMD EPYC).", "Together these used 22 vCPU-minutes."]}}